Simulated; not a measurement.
{"formula": "SrCu2SiSe4", "space_group": "I222", "property": "piezoelectric response", "method": {"name": "r²SCAN, from the Berry phases and stresses of strained cells, the Born charges and the vibrations at Γ, at 0 K", "program": "dft", "known_error": "In our tests of r²SCAN on three crystals like wurtzite, d₃₃ was 2 to 20% from the measured one, and a soft crystal's coefficients, or those whose electrons' and atoms' parts largely cancel, can be much further off."}, "notes": ["The remaining notes are on the crystal's structure and ground state.", "r²SCAN puts Cu's and Ag's filled d levels too high, so such a compound's gap is typically 0.6 to 1.1 eV too narrow, and can close."], "caution": "The crystal's structure or ground state is in some doubt; see the notes after the results.", "values": {"largest_longitudinal_e_C_per_m2": null, "largest_longitudinal_d_pC_per_N": null, "largest_shear_d_pC_per_N": null, "size_of_hydrostatic_d_pC_per_N": null, "largest_longitudinal_g_mV_m_per_N": null, "largest_thickness_coupling_k2_percent": null, "largest_shear_thickness_coupling_k2_percent": null, "largest_clamped_film_e31f_C_per_m2": null, "largest_harvesting_figure_GPa": null, "e_C_per_m2": null, "d_pC_per_N": null}, "structure": {"cell": {"a": 6.501, "b": 7.235, "c": 8.02}, "sites": [["Sr", "2a", 0, 0, 0], ["Cu", "4j", 0, 0.5, 0.1636], ["Si", "2c", 0, 0, 0.5], ["Se", "8k", 0.2045, 0.1816, 0.6646]], "relaxed_in": "r²SCAN", "starting_structure": "a calculated one, made by putting other elements into a structure from the Materials Project or the Crystallography Open Database and relaxing it with the learned potential PET-OMat"}, "ground_state": {"method": "r²SCAN", "program": "dft", "energy_above_hull_meV_per_atom": 45, "magnetic_order": "none"}, "notes_on_the_results": {"notes": ["No reliable coefficients were found. A vibration at Γ is imaginary, at 38i cm⁻¹, so in r²SCAN the crystal would distort, unless zero-point motion or heat holds it. The response to a strain is given only at a minimum. That vibration's kinetic energy is 93% Cu. Moving the atoms along the vibration at 38i cm⁻¹ would lower the space group to C2.", "The remaining notes are on the crystal's structure and ground state.", "Another structure of this formula, one from our own calculations in space group Ama2, lies 42 meV per atom below the crystal."]}, "run_times": {"this_property": ["r²SCAN DFPT Γ-point phonons, permittivity and Born charges with their ground state (8 atoms, 6×6×6 k-mesh, 9×9×9 k-mesh for the density and further k-points of its own for the field's response): 5.0 min on 16 vCPUs (Intel Xeon).", "r²SCAN DFPT Γ-point phonons with their ground state (8 atoms, 768 k-points): 4.9 min on 16 vCPUs (Intel Xeon).", "Together these used 2.7 vCPU-hours."]}}